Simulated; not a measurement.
{"formula": "La4Ag3Au", "space_group": "P4/mmm", "property": "electric field gradients and quadrupole couplings", "method": {"name": "r²SCAN", "program": "dft", "known_error": "These runs use's own PAW data, which differ from the ground state's."}, "notes": ["The gradients are for atoms at rest. Vzz is the tensor's principal value of largest size. A coupling is the size of eQVzz/h, for the isotope's tabulated quadrupole moment Q (Stone, IAEA, INDC(NDS)-0833, 2021). A site's number counts its element's sites in the structure's order.", "Spin–orbit coupling is left out, which can move the gradients at and beside Au. In our tests it moved some heavy elements' by next to nothing, and Bi's in Bi₂Se₃ by over half."], "caution": "Some of these results are doubtful; see the notes after them.", "values": {"sites": {"La1": {"Vzz_1e21_V_per_m2": -0.81, "asymmetry": 0.0, "isotope": "139La", "quadrupole_coupling_size_MHz": 4.02, "highest_NQR_line_MHz": 0.86}, "La2": {"Vzz_1e21_V_per_m2": 1.08, "asymmetry": 0.0, "isotope": "139La", "quadrupole_coupling_size_MHz": 5.39, "highest_NQR_line_MHz": 1.16}, "Ag1": {"Vzz_1e21_V_per_m2": -0.44, "asymmetry": 0.0}, "Ag2": {"Vzz_1e21_V_per_m2": 0.66, "asymmetry": 0.0}, "Au": {"Vzz_1e21_V_per_m2": -3.02, "asymmetry": 0.0, "Vzz_axis": "along c", "isotope": "197Au", "quadrupole_coupling_size_MHz": 40.0, "highest_NQR_line_MHz": 20.0}}}, "structure": {"cell": {"a": 3.806, "c": 15.226}, "sites": [["La", "2g", 0, 0, 0.1263], ["La", "2g", 0, 0, 0.3798], ["Ag", "1c", 0.5, 0.5, 0], ["Ag", "2h", 0.5, 0.5, 0.2498], ["Au", "1d", 0.5, 0.5, 0.5]], "relaxed_in": "r²SCAN", "starting_structure": "a calculated one from the Alexandria database"}, "ground_state": {"method": "r²SCAN", "program": "dft", "energy_above_hull_meV_per_atom": 21, "magnetic_order": "none"}, "notes_on_the_results": {"notes": ["By Löwdin's projections in the DFT code, Au's d orbitals hold 9.58 electrons, and dxy + dx²−y² − (dxz + dyz)/2 − dz² is 0.00, with z along the axis of Vzz. These counts move charge from anions to cations, so they compare only between sites with like neighbours, and to about 0.03 electron. A positive imbalance makes Vzz more positive, but uneven p orbitals, which aren't counted, often outweigh it.", "The gradient at Au is less sure than the known error says. Those of linear gold(I) were 11 to 38% too small, and those of square-planar gold(III) up to 1.9 mm/s off, most of all where the measured one is near zero.", "At La1, La2, Ag1 and Ag2, a coarser mesh of k-points may change the gradient by up to a quarter, or by 0.04 × 10²¹ V/m² where it is small.", "The remaining notes are on the crystal's structure and ground state.", "The crystal lies 21 meV per atom above another structure of this formula, one from OQMD in space group Pm."]}, "run_times": {"this_property": ["r²SCAN single point with electric field gradients (8 atoms, 1,800 k-points): 82 s on 4 vCPUs (Intel Xeon).", "r²SCAN single point with electric field gradients on a coarser k-mesh as a check (8 atoms, 864 k-points): 74 s on 4 vCPUs (Intel Xeon).", "r²SCAN single point (8 atoms, 392 k-points): 37 s on 4 vCPUs (Intel Xeon).", "Together these used 13 vCPU-minutes."]}}